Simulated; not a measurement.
{"formula": "Y3Ga3Si", "space_group": "Imm2", "property": "orbital make-up of the electronic states", "method": {"name": "r²SCAN, with Löwdin's projections of the states", "program": "our DFT code", "known_error": "In our tests on 61 crystals, our DFT code and VASP agreed within 0.05 eV on a centre and 1 point on a share nine times in ten, but another choice of orbitals often changes a share by 10 to 60% of itself, and typically moves a centre by 0.1 eV, or by 0.3 for an early metal's d and 0.7 for a metal's p."}, "notes": ["Our DFT code projects the states on free atoms' orbitals, made orthogonal by Löwdin's method, and our own script averages over energy, so counts and shares are approximate.", "A shell's centre is the mean energy of the middle 80% of its filled states, over all its element's atoms, and its marks are the means around their 10% and 90% points. Its count includes its share of the bonds, so a formally empty shell has one too.", "Energies are from the Fermi level, and states are counted down to −17 eV. A shell may have gaps between its marks, so its centre is a mean and needn't be a level. Weight in a distant band can pull a mark far out, and the centre too.", "Densities of states are of both spins, and are converged to about 5%, except beside narrow peaks and in dips. Those at the Fermi level are averaged over about 0.1 eV, so beside a steep edge they take in its tail.", "The rest of the states lies in shells that aren't named, such as most elements' outer s, or in no orbital, as between the atoms. Most metals' empty p shells aren't projected on, so their neighbours' counts and shares take in part of that weight.", "The d shell of Y is wide enough to take in part of the neighbours' states, so its weight in the filled states and at the Fermi level can be too high."], "caution": "The crystal's structure or ground state is in some doubt; see the notes after the results.", "values": {"filled_shells": {"Y 4d": {"electrons_per_atom": 2.0, "centre_eV": -1.85, "lower_mark_eV": -6.4, "upper_mark_eV": -0.3}, "Ga 4s": {"electrons_per_atom": 1.0, "centre_eV": -6.74, "lower_mark_eV": -9.5, "upper_mark_eV": -3.0}, "Ga 4p": {"electrons_per_atom": 2.4, "centre_eV": -2.51, "lower_mark_eV": -6.9, "upper_mark_eV": -0.7}, "Si 3p": {"electrons_per_atom": 2.9, "centre_eV": -3.29, "lower_mark_eV": -7.0, "upper_mark_eV": -1.3}}, "states_at_the_fermi_level_per_eV_per_atom": 0.44, "mean_states_per_eV_per_atom_in_ranges_from_the_fermi_level": {"−1.5 to 0 eV": 0.59, "−0.3 to 0 eV": 0.48, "0 to 0.3 eV": 0.44, "0 to 1.5 eV": 0.39}, "shares_at_the_fermi_level_percent": {"Y 4d": 71, "Ga 4p": 18, "Si 3p": 5, "Ga 4s": 1, "the rest": 5}, "states_at_the_fermi_level_per_eV_per_atom_of_its_element": {"Y 4d": 0.73, "Ga 4s": 0.013, "Ga 4p": 0.18, "Si 3p": 0.14}}, "structure": {"cell": {"a": 4.044, "b": 4.23, "c": 18.057}, "sites": [["Y", "2a", 0, 0, 0], ["Y", "2a", 0, 0, 0.3692], ["Y", "2b", 0, 0.5, 0.6819], ["Ga", "2a", 0, 0, 0.5396], ["Ga", "2a", 0, 0, 0.8285], ["Ga", "2b", 0, 0.5, 0.25], ["Si", "2b", 0, 0.5, 0.1181]], "relaxed_in": "r²SCAN", "starting_structure": "a calculated one from the Alexandria database"}, "ground_state": {"method": "r²SCAN", "program": "our DFT code", "energy_above_hull_meV_per_atom": 33, "magnetic_order": "ferromagnetic", "kind_of_order_is_decided_in_this_method": false}, "notes_on_the_results": {"notes": ["Within 1.5 eV of the Fermi level the density of states, per eV and atom and averaged over about 0.1 eV, is highest (0.71) at the lower end of that range. Within 1.5 eV of the Fermi level it is lowest (0.23) at +1.40 eV.", "The remaining notes are on the crystal's structure and ground state.", "The magnetic order is undecided, since a rougher run with opposed spins, which are slight within the atomic spheres, ended near or below parallel spins and wasn't followed up. DFT often gives a metal weak moments that the real one lacks, so this one's may not be real."]}, "run_times": {"this_property": ["Our DFT code, r²SCAN single point with density of states (7 atoms, 9×9×9 k-mesh, 17×17×17 k-mesh for the density of states, spin-polarised): 2.8 min on 16 vCPUs (AMD EPYC)."]}}